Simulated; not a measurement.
{"formula": "Sr5Mo2N7", "space_group": "P-1", "property": "point defect", "of": {"defect": "Sr vacancy", "site": ["Sr", "2i", 0.0959, 0.2087, 0.4241]}, "method": {"name": "r²SCAN supercell at one k-point, searched from several starting structures in PBEsol, corrected for its size, and set against HSE06's band edges", "program": "VASP 6.6.1, with our DFT code for the band edges and the permittivity, and pydefect 0.10.1 for the correction"}, "notes": ["Two or more of the vacancy's holes can bond the anions around it in many ways, and the search began from few of those. In our tests on cations' vacancies a wider one lowered some states by over 1 eV, and changed the stable charges of 25 of 38, mostly by adding a positive one low in the gap. So at the charges that hold that many holes the energy may be too high, and a stable charge or a level may be missing or wrong.", "The remaining notes are on the crystal's structure and ground state.", "The gap in r²SCAN is typically 20 to 30% too narrow, by our tests."], "caution": "Some of these results are doubtful; see the notes after them.", "structure": {"cell": {"a": 6.453, "b": 9.26, "c": 9.316, "alpha": 64.71, "beta": 83.38, "gamma": 89.38}, "sites": [["Sr", "2i", 0.0959, 0.2087, 0.4241], ["Sr", "2i", 0.2057, 0.4158, 0.6483], ["Sr", "2i", 0.237, 0.0115, 0.0595], ["Sr", "2i", 0.3473, 0.5904, 0.1746], ["Sr", "2i", 0.3972, 0.845, 0.7383], ["Mo", "2i", 0.0783, 0.3563, 0.0252], ["Mo", "2i", 0.3802, 0.785, 0.4134], ["N", "2i", 0.0318, 0.5518, 0.8234], ["N", "2i", 0.0892, 0.8082, 0.9645], ["N", "2i", 0.15, 0.6729, 0.3989], ["N", "2i", 0.2694, 0.9491, 0.4584], ["N", "2i", 0.3476, 0.2991, 0.0514], ["N", "2i", 0.451, 0.1359, 0.783], ["N", "2i", 0.4672, 0.3465, 0.4223]], "relaxed_in": "r²SCAN", "starting_structure": "a measured one from the Crystallography Open Database"}, "values": {"host_band_gap_eV": 2.09, "stable_charges": [0, -1, -2], "further_charges_may_be_stable": true, "transition_levels": [{"charges": "0/-1", "above_valence_band_eV": null, "below_conduction_band_eV": null}, {"charges": "-1/-2", "above_valence_band_eV": 1.0, "below_conduction_band_eV": 1.08}], "formation_energy_with_fermi_level_at_valence_band_top_eV": {"0": null, "-1": 2.45, "-2": 3.45}, "formation_energy_with_fermi_level_in_mid_gap_eV": 1.37, "growth_for_these_energies": {"favours_the_defect": "most", "chemical_potentials_from_elements_at_0_K_eV": {"Sr": -1.59}, "in_equilibrium_with": ["N₂ gas at 1000 K and 1 bar", "solid Sr₂Mo₆N₉ from our own calculations"]}, "opposite_growth": {"chemical_potentials_from_elements_at_0_K_eV": {"Sr": -0.76}, "in_equilibrium_with": ["elemental Mo", "solid Sr₃MoN₄ from the Materials Project"], "adds_to_formation_energy_eV": 0.84}, "unpaired_electrons": {"-1": 1, "-2": 0}, "capture_of_a_carrier": {"charge_before": -1, "captures": "electron", "zero_phonon_line_eV": 1.08, "relaxation_energy_eV": 0.45, "mean_phonon_energy_meV": 71, "huang_rhys_factor": 6.3, "classical_barrier_to_nonradiative_capture_eV": 0.22, "emission_peak_if_radiative_eV": 0.63, "emission_width_at_300_K_eV": 0.45}}, "ground_state": {"method": "r²SCAN", "program": "our DFT code", "energy_above_hull_meV_per_atom": 0, "magnetic_order": "none"}, "notes_on_the_results": {"notes": ["Charges from +2 to −2 were calculated, in a supercell of 56 atoms whose images lie 9.9 Å apart. There, at one mean-value k-point, away from Γ, VASP relaxed 16 defect structures with PBEsol, and then, with r²SCAN, the best at each charge that the defect held. A relaxation stops, often at its first step in the second functional, once it is predicted to gain under 4 meV more in the first or 8 meV in the second, and that gain is counted. One that runs out of steps may have up to 50 meV left. The size correction (after Kumagai and Oba) uses a static permittivity of 12.0 to 18.0 by axis. Of three sites it is on the one that is lowest at a charge of 0, by 0.45 and 0.83 eV in PBEsol. Its other charges were started only there, and on another site its levels may differ. Of the five sites that Sr has, only three were calculated.", "Aligned by the mean electrostatic potential, HSE06's valence-band top lies 0.43 eV below r²SCAN's, and its conduction-band bottom 0.24 eV above r²SCAN's, whose gap is 1.42 eV with the supercell's settings. Unless it is said below, a deep level stays put while those edges move, so its depth changes by that edge's shift.", "The level (0/−1) isn't given: a further hole may well be held like the one before it, but this method can't show how deeply. It isn't known whether the defect can turn positive.", "At a charge of −1, with one unpaired electron and 82% of the atoms' spin on two Mo, its 5 nearest N (at first 2.55 to 2.72 Å away) move about 0.2 Å outwards. At a charge of −2, its 5 nearest N (at first 2.55 to 2.72 Å away) move about 0.15 Å outwards.", "At a charge of −1 the defect can capture an electron from the conduction-band bottom, which frees 1.08 eV. The atoms then move, by 1.8 amu^½ Å in mass-weighted distance, and give 0.45 eV to phonons, so the emission peaks at 0.63 eV. Of that relaxation, 0.18 eV is the correction for the cell's size, mostly for the ions' polarisation beyond it. The motion and its forces are only those within the cell. By the forces that set off that motion, the phonons' mean energy is 71 meV, and so the Huang–Rhys factor is 6.3. That makes the band 0.42 eV wide at half its height in the cold, and 0.45 eV at 300 K. The two states' parabolas cross 0.22 eV up, which is the classical barrier to capture without light. Any error in HSE06's gap passes into these energies. Stiff modes rule the phonons' mean energy, so the Huang–Rhys factor is a lower bound. In our tests in GaN, this method's emission peaks were 0.15 to 0.9 eV too low.", "These further numbers aren't settled. By r²SCAN's own states, at +1, 0, −1 and −2, (0/−1) lies 2.16 eV inside the valence band.", "These numbers aren't settled, and are only for information. With the Fermi level at the valence-band top, the formation energy came out at 2.28 eV or less at a charge of 0. A bound isn't a run's energy, but that of the next charge with a weakly bound carrier added.", "With the Fermi level at the valence-band top, the formation energy is 4.10 eV at a charge of +1. By these runs that charge is never stable, and in a larger cell the defect may not keep it.", "N₂ is taken as no richer than at 1000 K and 1 bar, and all else is at 0 K. With the Fermi level less than 0.36 eV below the conduction-band bottom its energy is below zero, so it would form until it had pushed the Fermi level back."], "on_the_method": {"known_error": "This sort of defect wasn't checked systematically, but donors' levels deeper than 0.1 eV were 0.4 eV from measured ones on average, and anion vacancies' 0.6 eV; formation energies were 0.5 eV off for Schottky and Frenkel pairs, nearly all in halides, and a like calculation of neutral oxygen vacancies was 0.8 eV off."}}, "run_times": {"this_property": ["Our DFT code, r²SCAN single point (28 atoms, 24 k-points): 8 s on 16 vCPUs (AMD EPYC).", "Our DFT code, HSE06 single point with band energies (28 atoms, 36 k-points, bands at 2 k-points): 4.9 min on 32 vCPUs (AMD EPYC).", "Our DFT code, r²SCAN single point with band energies (28 atoms, 48 k-points, bands at 4 k-points): 15 s on 16 vCPUs (AMD EPYC).", "Our DFT code, r²SCAN DFPT Γ-point phonons, permittivity and Born charges with their ground state (28 atoms, 48 k-points, further k-points of its own for the field's response): 3.7 min on 16 vCPUs (AMD EPYC).", "pydefect, finite-size charge corrections, 16 runs: 2 to 3 s each on 4 vCPUs (AMD EPYC), summing to 37 s.", "Its runs, timed or not, include those on the perfect crystal, and any on an element, but not those behind its hull of competing phases."]}}